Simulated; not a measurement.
{"material": "amorphous Si₅₀La₄₀B₁₀ oxide", "nominal_atomic_percent": {"B": 3.64, "La": 14.55, "O": 63.64, "Si": 18.18}, "how_its_cells_were_made": "The learned potential PET-MAD-S 1.6 cooled 6 melts of about 99 atoms (starting temperature 4000 to 4400 K) at 110 to 120 K/ps, with its pressure corrected to DFT's, to 45% of their starting temperature, and then to 300 K in a few ps. VASP, in r²SCAN+rVV10 without spin, then relaxed each glass's atoms and volume at 0 K. Springs kept the hot anions from pairing. So fast a quench leaves more disorder than a real glass has, and the composition may really crystallise or unmix.", "cell": "Number 6 of 6. One cell's values scatter about the glass's.", "atoms_in_the_cell": {"B": 4, "La": 14, "O": 63, "Si": 18}, "structure": {"method": "A learned potential's quench, last relaxed in r²SCAN+rVV10 by our DFT code.", "cubic_cell_side_angstrom": 11.136, "positions_angstrom": {"B": [[3.24, 3.41, 9.86], [5.66, 6.53, 9.73], [9.16, 1.18, 10.77], [1.47, 6.58, 1.74]], "La": [[11.1, 5.56, 7.3], [7.63, 10.34, 3.57], [4.83, 3.23, 6.53], [4.45, 1.27, 2.9], [3.96, 8.61, 2.94], [5.61, 7.4, 6.41], [4.12, 0.28, 8.78], [9.83, 2.3, 7.73], [10.23, 8.3, 1.48], [4.06, 4.67, 2.83], [2.25, 7.97, 10.42], [11.13, 3.02, 3.76], [10.04, 4.67, 10.69], [6.32, 2.52, 10.96]], "O": [[0.8, 9.64, 4.11], [6.54, 9.38, 10.67], [4.08, 2.37, 9.82], [10.19, 6.84, 9.26], [5.71, 0.94, 7.06], [4.91, 9.57, 7.03], [0.8, 9.78, 0.32], [2.82, 6.69, 1.67], [8.78, 4.65, 8.52], [0.36, 0.86, 2.98], [8.68, 6.71, 0.81], [6.48, 6.03, 2.2], [2.37, 2.96, 2.38], [1.66, 1.28, 0.41], [9.19, 9.14, 10.26], [6.56, 6.34, 8.69], [2.99, 1.7, 7.15], [7.17, 3.29, 4.83], [0.49, 0.38, 9.41], [2.42, 9.81, 8.92], [9.55, 8.63, 3.66], [10.17, 0.62, 0.37], [2.26, 0.71, 4.8], [8.65, 8.56, 7.77], [7.3, 10.03, 6.15], [0.69, 6.62, 0.61], [8.38, 9.74, 1.43], [8.69, 1.12, 4.57], [1.22, 5.16, 5.08], [1.1, 10.98, 6.95], [0.18, 3.47, 1.14], [9.91, 9.8, 5.89], [8.08, 5.87, 4.34], [5.42, 5.82, 4.51], [3.28, 4.25, 8.75], [4.14, 5.74, 6.93], [4.31, 6.67, 9.41], [2.82, 7.34, 4.54], [7.11, 5.13, 6.6], [5.02, 0.31, 11.03], [0.2, 7.53, 5.38], [11.13, 9.06, 8.46], [8.98, 0.13, 7.89], [9.0, 3.28, 3.01], [5.64, 10.08, 2.04], [6.03, 6.58, 11.01], [7.97, 0.42, 10.69], [0.77, 6.67, 2.95], [2.42, 3.73, 10.91], [9.52, 4.15, 5.86], [0.52, 2.25, 6.09], [4.29, 3.0, 4.41], [7.58, 4.49, 0.19], [5.04, 3.2, 1.5], [0.08, 3.9, 8.71], [6.46, 8.05, 4.06], [2.75, 10.55, 2.7], [1.97, 6.57, 8.4], [5.36, 10.81, 4.65], [6.91, 1.5, 2.73], [9.13, 2.37, 10.17], [4.05, 8.95, 0.37], [6.28, 3.67, 8.64]], "Si": [[0.54, 0.2, 11.07], [6.69, 6.47, 3.74], [1.47, 11.04, 3.58], [5.29, 9.97, 0.46], [8.01, 9.95, 11.03], [5.76, 10.71, 6.21], [8.07, 4.56, 5.34], [7.96, 2.28, 3.71], [10.66, 8.91, 4.78], [1.73, 1.2, 6.27], [3.36, 5.79, 8.32], [7.27, 5.95, 0.76], [1.37, 6.65, 4.54], [9.75, 8.33, 8.96], [8.72, 10.02, 6.96], [0.98, 10.33, 8.4], [1.64, 2.84, 0.93], [7.25, 4.87, 8.24]]}}, "density": {"method": "The volume that VASP's r²SCAN+rVV10 gave after the learned potential's quench.", "known_error": "It was 4% from the measured density (root mean square) in 45 oxide glasses and dense films.", "g_per_cm3": 4.21}, "thermal_conductivity": {"method": "Calculated by the harmonic theory of Allen and Feldman, in r²SCAN+rVV10 without spin, by our plane-wave PAW DFT code. That relaxed the cell's atoms again at its volume, to 0.003 eV/Å, and found its force constants by perturbation theory, at 500 eV and Γ. They were interpolated to 4×4×4 wavevectors, with the long-ranged forces of the Born charges. A mode's diffusivity sums its couplings to the others by the heat flux, and we gave that sum's delta function a Gaussian's standard deviation of 1.3 meV, which is four spacings of the lower half of the modes. The modes have Bose–Einstein statistics, and the structure is frozen at every temperature. Anharmonicity, the long free paths of sound waves, any electrons' heat and a film's interfaces are left out.", "known_error": "It usually reads low, and it failed its check on films. For about 55 bulk oxide glasses at room temperature, it gave a median 0.8 of the measured value, and 0.65 to 1.1 for eight in ten. About a quarter of those were measured as diffusivities, which we multiplied by our own heat capacities. For 19 oxide and nitride films the median was 0.8 too, but that range was 0.5 to 1.6, and it predicted the changes between one laboratory's films no better than assuming none. In–Zn and In–Ga–Zn oxides read 0.45 to 0.75, and no oxide of Hf or Zr could be checked. Other temperatures are nearly unchecked, and the cold values can be much lower still, as Si₃N₄'s was at 100 K.", "at_300_k_w_per_m_k": 0.613, "along_x_y_and_z_at_300_k_w_per_m_k": [0.6, 0.55, 0.687], "by_temperature_w_per_m_k": {"100 K": 0.355, "150 K": 0.458, "200 K": 0.527, "250 K": 0.576, "300 K": 0.613, "400 K": 0.661, "500 K": 0.691, "600 K": 0.711}}, "dielectric_response": {"method": "Perturbation theory in r²SCAN+rVV10 by our DFT code, on a shifted 2×2×2 mesh, with the ions' part from the harmonic modes at Γ. One soft mode can dominate that part in a cell.", "known_error": "These weren't themselves checked against measurements. In 356 oxide cells both constants were a median 2% above those of a method in VASP, whose static constant erred by about 25% against measured oxides. That one was 1.6 to 1.8 times too high for five of nine films with much La or Zr, and only 0.4 to 0.6 of the four highest measured constants, those of Nb₂O₅, SrTa₂O₆, LaLuO₃ and a bismuth borate.", "electronic_dielectric_constant": 3.07, "static_dielectric_constant": 16.6, "mean_born_charges_e": {"B": 2.21, "La": 4.0, "O": -1.95, "Si": 3.22}}, "run_times": ["r²SCAN+rVV10 relaxation, perturbation theory with a field and Allen–Feldman sums in our DFT code (99 atoms): 528 s on 16 vCPUs (AMD EPYC)."]}